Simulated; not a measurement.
{"formula": "CaAl2Te4", "space_group": "P4/nbm", "property": "point defect", "of": {"defect": "interstitial Al"}, "method": {"name": "r²SCAN+rVV10 supercell at one k-point, searched from several starting structures in PBEsol, corrected for its size, and set against HSE06's band edges", "program": "VASP 6.6.1, with our DFT code for the band edges and the permittivity, and pydefect 0.10.1 for the correction"}, "notes": ["Charges from +3 to +1 were calculated, in a supercell of 56 atoms whose images lie 13.2 Å apart. There, at one mean-value k-point, away from Γ, VASP relaxed six defect structures with PBEsol, and then, with r²SCAN+rVV10, the best at each charge that the defect held. A relaxation stops, often at its first step in the second functional, once it is predicted to gain under 4 meV more in the first or 8 meV in the second, and that gain is counted. One that runs out of steps may have up to 50 meV left. The size correction (after Kumagai and Oba) uses a static permittivity of 12.2 to 12.9 by axis.", "Each charge's spin was chosen at a k-point that splits degenerate levels, and in PBEsol unless another came close there, so a higher one may be the true one. Only its likeliest places were calculated, so a lower one may have been missed. Only the nearest neighbours are listed, so longer bonds may be left out.", "The remaining notes are on the crystal's structure and ground state.", "The gap in r²SCAN+rVV10 is typically 20 to 30% too narrow, by our tests.", "With spin–orbit coupling a gap in r²SCAN+rVV10 is usually too narrow, so it needn't be nearer the real one than the gap without."], "caution": "Some of these results are doubtful; see the notes after them.", "structure": {"origin_choice": 2, "cell": {"a": 8.08, "c": 6.703}, "sites": [["Ca", "2a", 0.25, 0.25, 0], ["Al", "2c", 0.75, 0.25, 0], ["Al", "2d", 0.75, 0.25, 0.5], ["Te", "8m", 0.0725, 0.9275, 0.2474]], "relaxed_in": "r²SCAN+rVV10", "starting_structure": "a calculated one, made by putting other elements into a structure from the Materials Project or the Crystallography Open Database and relaxing it with the learned potential PET-OMat"}, "values": {"host_band_gap_eV": 1.98, "stable_charges": [2, 1, 0], "further_charges_may_be_stable": true, "transition_levels": [{"charges": "+2/+1", "above_valence_band_eV": 0.28, "below_conduction_band_eV": 1.7}, {"charges": "+1/0", "above_valence_band_eV": 1.95, "below_conduction_band_eV": 0.03, "kind": "shallow donor"}], "formation_energy_with_fermi_level_at_valence_band_top_eV": {"+3": 0.3, "+2": 0.15, "+1": 0.43, "0": 2.39}, "formation_energy_with_fermi_level_in_mid_gap_eV": 1.42, "growth_for_these_energies": {"favours_the_defect": "most", "chemical_potentials_from_elements_at_0_K_eV": {"Al": -0.2}, "in_equilibrium_with": ["the phases into which the crystal would decompose, in its place", "solid Al₂Te₃ from the Materials Project", "solid Al₇Te₁₀ from the Materials Project"]}, "opposite_growth": {"chemical_potentials_from_elements_at_0_K_eV": {"Al": -1.27}, "in_equilibrium_with": ["the phases into which the crystal would decompose, in its place", "solid Al₂Te₃ from the Materials Project", "solid Al₂Te₅ from the Materials Project"], "adds_to_formation_energy_eV": 1.07}, "unpaired_electrons": {"+2": 1, "+1": 0}, "capture_of_a_carrier": {"charge_before": 2, "captures": "electron", "zero_phonon_line_eV": 1.7, "relaxation_energy_eV": 0.46, "mean_phonon_energy_meV": 21, "huang_rhys_factor": 22.1, "classical_barrier_to_nonradiative_capture_eV": 0.82, "emission_peak_if_radiative_eV": 1.24, "emission_width_at_300_K_eV": 0.37}}, "ground_state": {"method": "r²SCAN+rVV10", "program": "our DFT code", "energy_above_hull_meV_per_atom": 7, "magnetic_order": "none"}, "notes_on_the_results": {"notes": ["Aligned by the mean electrostatic potential, HSE06's valence-band top lies 0.25 eV below r²SCAN+rVV10's, and its conduction-band bottom 0.05 eV above r²SCAN+rVV10's, whose gap is 1.69 eV with the supercell's settings. These values leave out spin–orbit coupling, which narrows the ground state's gap by 0.12 eV. Unless it is said below, a deep level stays put while those edges move, so its depth changes by that edge's shift.", "The level (+1/0) is shallow: no supercell had that charge, and a hydrogen-like model with a calculated band mass of 0.28 free-electron masses binds it by roughly 0.025 eV.", "At a charge of +2, with one unpaired electron and 41% of the atoms' spin on one Al, it has 4 Te at 2.77 to 3.35 Å. At a charge of +1, it has 8 Te at 3.34 to 3.46 Å, 2 Ca at 3.49 Å and 2 Al at 4.04 to 4.07 Å.", "These energies put the crystal 7 meV per atom above its competing phases of other formulas, which is within the functional's error, so it is taken as level with them, which narrows the chemical potentials' range or fixes them. From its element at 0 K, whatever else that would form, it costs 0.20 eV less.", "At a charge of +2 the defect can capture an electron from the conduction-band bottom, which frees 1.70 eV. The atoms then move, by 6.9 amu^½ Å in mass-weighted distance, and give 0.46 eV to phonons, so the emission peaks at 1.24 eV. Of that relaxation, 0.09 eV is the correction for the cell's size, mostly for the ions' polarisation beyond it. The motion and its forces are only those within the cell. By the forces that set off that motion, the phonons' mean energy is 21 meV, and so the Huang–Rhys factor is 22. That makes the band 0.23 eV wide at half its height in the cold, and 0.37 eV at 300 K. The two states' parabolas cross 0.82 eV up, which is the classical barrier to capture without light. Any error in HSE06's gap passes into these energies. Stiff modes rule the phonons' mean energy, so the Huang–Rhys factor is a lower bound. In our tests in GaN, this method's emission peaks were 0.15 to 0.9 eV too low.", "No run was made at a charge of 0, so a deeper state there isn't ruled out. No run was made at a negative charge, since the search stops where PBEsol shows no level of the defect's own for more electrons, so such a state isn't ruled out. That near the valence-band top, and at so high a charge, (+2/+1) may not lie in the gap at all, given the error of the correction for the cell's size. No search was made for a distortion that traps its electron on the host's atoms, and one so light is taken to stay free."], "on_the_method": {"known_error": "This sort of defect wasn't checked systematically, but donors' levels deeper than 0.1 eV were 0.4 eV from measured ones on average, and anion vacancies' 0.6 eV; formation energies were 0.5 eV off for Schottky and Frenkel pairs, nearly all in halides, and a like calculation of neutral oxygen vacancies was 0.8 eV off."}}, "run_times": {"this_property": ["Our DFT code, r²SCAN single point, 2 runs (14 atoms): 10 s (24 k-points) and 15 s (96 k-points) on 4 vCPUs (AMD EPYC).", "Our DFT code, r²SCAN single point with band energies (14 atoms, 24 k-points, bands at 53 k-points): 12 s on 16 vCPUs (AMD EPYC).", "Our DFT code, r²SCAN single point with band energies (14 atoms, 24 k-points, bands at 28 k-points): 20 s on 4 vCPUs (AMD EPYC).", "Our DFT code, HSE06 single point with band energies (14 atoms, 36 k-points, bands at 1 k-point): 53 s on 16 vCPUs (AMD EPYC).", "Our DFT code, r²SCAN single point with band energies (14 atoms, 54 k-points, bands at 4 k-points): 14 s on 4 vCPUs (Intel Xeon).", "Our DFT code, r²SCAN DFPT Γ-point phonons, permittivity and Born charges with their ground state (14 atoms, 36 k-points, further k-points of its own for the field's response): 1.8 min on 16 vCPUs (Intel Xeon).", "pydefect, finite-size charge corrections, 11 runs: 2 to 5 s each on 4 vCPUs, summing to 33 s.", "Its runs, timed or not, include those on the perfect crystal, and any on an element, but not those behind its hull of competing phases."]}}